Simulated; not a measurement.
{"formula": "NiPd(BO3)2", "space_group": "R-3", "property": "magnetic ordering temperature, exchange couplings and magnons", "method": {"name": "r²SCAN+U (U = 2.4 eV on Ni) fit to collinear orders' energies, with a classical Monte Carlo", "program": "The DFT code and UppASD 6.0.2", "known_error": "On oxides and fluorides with a U it was mostly too low, and came within a quarter of the measured ordering temperature for 7 of 9 in our first test but only 1 of 11 in a second, where it gave 0.1 to 2 times the measured one, and it was far too high for a ferromagnetic iodide."}, "notes": ["These values belong to the calculated collinear order, which may well not be the real one, and another order would have others.", "The couplings are from the energies of collinear orders, with the relaxed crystal held. 20 runs were made, in cells of up to 40 atoms. The k-meshes have 24 to 60 points.", "The model leaves out anisotropy, which can hold a collinear order against a small gain.", "The Curie–Weiss temperature is much rougher than an ordering temperature, and can have the wrong sign where couplings compete.", "A coupling's neighbours are the number of such pairs that an atom of its first site has, on average.", "With the same couplings, quantum spins S would have mean-field and Curie–Weiss temperatures (S + 1)/S times as large as these classical ones.", "With a U the couplings and magnons may still be too strong. Classical spins order too low, which can hide that in the temperature.", "The remaining notes are on the crystal's structure and ground state.", "In our tests on oxides of divalent Mn or Ni, the gap in r²SCAN with a U was mostly too narrow, by up to 1.8 eV.", "r²SCAN+U can choose the wrong magnetic order, or give one to a crystal that really has none."], "caution": "Some of these results are doubtful; see the notes after them.", "structure": {"cell": {"a": 4.63, "c": 14.526}, "sites": [["Ni", "3a", 0, 0, 0], ["Pd", "3b", 0, 0, 0.5], ["B", "6c", 0, 0, 0.2454], ["O", "18f", 0.003, 0.298, 0.2477]], "relaxed_in": "r²SCAN+U (U = 2.4 eV on Ni)", "starting_structure": "a guess, made by putting other elements into another crystal's structure, and relaxing or resizing it with learned potentials"}, "values": {"neel_temperature_K": null, "mean_field_temperature_K": null, "curie_weiss_temperature_K": -11, "model_keeps_the_order": false, "magnon_bandwidth_meV": null, "mean_spins_with_what_they_induce_μB": {"Ni": 2.0}, "chief_couplings": [{"pair": "Ni–Ni", "distance_Å": 4.63, "neighbours": 6, "spins": "67% opposed", "J_meV": -0.39}, {"pair": "Ni–Ni", "distance_Å": 5.53, "neighbours": 6, "spins": "33% opposed", "J_meV": 0.07}, {"pair": "Ni–Ni", "distance_Å": 7.21, "neighbours": 6, "spins": "opposed", "J_meV": -0.07}, {"pair": "Ni–Ni", "distance_Å": 8.02, "neighbours": 6, "spins": "67% opposed", "J_meV": -0.01}, {"pair": "Ni–Ni", "distance_Å": 8.57, "neighbours": 6, "spins": "33% opposed", "J_meV": -0.07}, {"pair": "Ni–Ni", "distance_Å": 8.57, "neighbours": 6, "spins": "33% opposed", "J_meV": -0.02}, {"pair": "Ni–Ni", "distance_Å": 9.26, "neighbours": 6, "spins": "parallel", "J_meV": 0.0}]}, "ground_state": {"method": "r²SCAN+U", "program": "dft", "energy_above_hull_meV_per_atom": 0, "magnetic_order": "antiferromagnetic"}, "notes_on_the_results": {"notes": ["They are fitted to E = −Σ J e·e over pairs of unit vectors, so a positive J favours parallel spins. There are 7 couplings, out to 9.3 Å, which take in those of longer bonds. The fit misses the energies by 0.01 meV per spin, where those energies span 2.1 meV per spin.", "All of one atom's couplings add up to: Ni +1.16 meV. In such a sum each counts as positive where it favours this order. In the model, parallel spins lie 2.1 meV per spin above this order, with the structure held.", "Cooled in UppASD, the model ends in a spiral or canted state, 0.07 meV per spin below this order. That gain is 11.2% of the cooled state's energy. In that state the Ni–Ni pairs at 4.63 Å that are parallel in this order have a mean cosine of 0.00, and the Ni–Ni pairs at 4.63 Å that are opposed in this order have a mean cosine of −0.64.", "In a classical Monte Carlo (UppASD) the cooled state orders at 1.9 K, against 5.1 K in mean field. Since that state isn't the collinear order that was calculated, neither of its temperatures is given as a value."]}, "run_times": {"this_property": ["r²SCAN+U single point, 18 runs (spin-polarised): from 11 s (20 atoms, 60 k-points) to 23 s (40 atoms, 36 k-points) on 16 vCPUs (AMD EPYC), summing to 5.2 min.", "r²SCAN+U single point, 2 runs (20 atoms, 50 k-points, spin-polarised): 11 to 12 s each on 4 vCPUs (AMD EPYC).", "UppASD, classical Heisenberg Monte Carlo temperature scan with the model's ground state (2 spins and 42 couplings per cell, supercells of some thousands of spins): 56 s on 16 vCPUs (AMD EPYC).", "Together these used 1.7 vCPU-hours."]}}